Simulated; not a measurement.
{"formula": "Sc2AuZn", "space_group": "Pmmn", "property": "Mössbauer parameters", "of": {"nucleus": "197Au"}, "method": {"name": "r²SCAN", "program": "dft", "known_error": "Those of linear gold(I) were 11 to 38% too small, and those of square-planar gold(III) up to 1.9 mm/s off, most of all where the measured one is near zero."}, "notes": ["Spin–orbit coupling is left out, which can move the gradients at and beside Au. In our tests it moved some heavy elements' by next to nothing, and Bi's in Bi₂Se₃ by over half.", "The line was fitted to shifts from −1.47 to +2.45 mm/s, so one outside that range may be further off."], "structure": {"origin_choice": 2, "cell": {"a": 4.676, "b": 6.54, "c": 4.928}, "sites": [["Sc", "4e", 0.25, 0.5036, 0.2229], ["Au", "2a", 0.25, 0.25, 0.6819], ["Zn", "2b", 0.25, 0.75, 0.6991]], "relaxed_in": "r²SCAN", "starting_structure": "a calculated one from the Alexandria database"}, "values": {"sites": {"Au": {"isomer_shift_mm_per_s": null, "quadrupole_splitting_mm_per_s": 1.11, "Vzz_1e21_V_per_m2": 10.1, "asymmetry": 0.46, "Vzz_axis": "along b"}}}, "ground_state": {"method": "r²SCAN", "program": "dft", "energy_above_hull_meV_per_atom": 0, "magnetic_order": "none"}, "notes_on_the_results": {"notes": ["The parameters are for atoms at rest. Velocities are for the γ ray of 77.3 keV. The splitting has the sign of eQVzz, for the ground level's tabulated quadrupole moment Q of +547 mb (Stone, IAEA, INDC(NDS)-0833, 2021).", "At Au the isomer shift comes out as +5.47 mm/s.", "By Löwdin's projections in the DFT code, Au's d orbitals hold 9.55 electrons, and dxy + dx²−y² − (dxz + dyz)/2 − dz² is −0.01, with z along the axis of Vzz. These counts move charge from anions to cations, so they compare only between sites with like neighbours, and to about 0.03 electron. A positive imbalance makes Vzz more positive, but uneven p orbitals, which aren't counted, often outweigh it.", "The isomer shift is against a source in Pt, from the density at the nucleus by a straight line that is fitted to the measured shifts of 12 sites. It misses those by nearly a fifth of their range, so the shift isn't given as a value."]}, "run_times": {"this_property": ["r²SCAN single point with electric field gradients (8 atoms, 2,574 k-points): 6.2 min on 4 vCPUs (Intel Xeon).", "r²SCAN single point with electric field gradients on a coarser k-mesh as a check (8 atoms, 1,260 k-points): 65 s on 4 vCPUs (Intel Xeon).", "r²SCAN single point (8 atoms, 576 k-points): 56 s on 4 vCPUs (Intel Xeon).", "Together these used 33 vCPU-minutes."]}}